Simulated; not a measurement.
{"formula": "Na4ThSe4", "space_group": "C2/m", "property": "Bader charges", "method": {"name": "r²SCAN+rVV10, with Bader's analysis of the density", "program": "our DFT code", "known_error": "In our tests on over 100 crystals, our DFT code's and VASP's mean charges of an element differed by 0.01 e in the median, and by about 0.3 e at most, in perchlorates, where our DFT code's match a calculation with all the electrons."}, "notes": ["Sites are numbered by element in the order of the structure's list, and are given only where an element's atoms differ by 0.05 e or more.", "A Bader charge is not an oxidation state: in a salt it's usually smaller, and in an alloy it also counts how the atoms share the space.", "Our own script averages the atoms' charges, and gives any maximum of the density on a bond between two like atoms of a non-metal or metalloid to those atoms.", "The values leave out spin–orbit coupling.", "The remaining notes are on the crystal's structure and ground state.", "The gap in r²SCAN+rVV10 is typically 20 to 30% too narrow, by our tests."], "structure": {"cell": {"a": 14.109, "b": 4.314, "c": 10.35, "beta": 122.34}, "sites": [["Na", "4i", 0.2032, 0, 0.8191], ["Na", "4i", 0.3616, 0, 0.6103], ["Th", "2a", 0, 0, 0], ["Se", "4i", 0.2143, 0, 0.2854], ["Se", "4i", 0.4203, 0, 0.1142]], "relaxed_in": "r²SCAN+rVV10", "starting_structure": "a calculated one from the Alexandria database"}, "values": {"mean_charges_e": {"Na": 0.85, "Th": 2.25, "Se": -1.41}, "charges_of_unlike_sites_e": {"Se1": -1.45, "Se2": -1.37}, "mean_basin_volumes_Å3": {"Na": 10.4, "Th": 22.2, "Se": 44.5}}, "ground_state": {"method": "r²SCAN+rVV10", "program": "our DFT code", "energy_above_hull_meV_per_atom": 54, "magnetic_order": "none"}, "notes_on_the_results": {"notes": ["The basins leave out 9% of the cell, where the density is under 0.001 electrons per bohr³."]}, "run_times": {"this_property": ["Our DFT code, r²SCAN+rVV10 single point with Bader charges (9 atoms, 144 k-points): 44 s on 4 vCPUs (Intel Xeon)."]}}